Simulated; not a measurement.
{"formula": "SrB4O7", "space_group": "Pmn2_1", "property": "quasiparticle band gap", "method": {"name": "G₀W₀ from r²SCAN, without phonons or spin–orbit coupling, but for the values that name the coupling", "program": "dft", "known_error": "In our tests on 11 crystals to which it gave over 7 eV, G₀W₀ from r²SCAN missed the measured band gap by 0.45 eV on average and by up to 0.9, and was too wide in all five oxides and too narrow in three of four fluorides."}, "notes": ["For the gap with spin–orbit coupling, each band edge is moved as the coupling moves it in r²SCAN.", "Excitons absorb light below this gap: by some tens of meV in a covalent semiconductor, by up to several tenths of an eV in an oxide, and by 1 to 4 eV where molecular ions or separate groups, such as NO₂⁻ or VO₄³⁻, hold them.", "The DFT code gives the quasiparticle levels, and our own scripts extrapolate them in plane waves and k-points and interpolate them onto a denser mesh of k-points.", "Coordinates of k are in the reciprocal axes of the conventional cell."], "caution": "Some of these results are doubtful; see the notes after them.", "values": {"band_gap_eV": 10.84, "gap_type": "indirect", "valence_top_at": "zone-boundary point k = (0.5, 0.5, 0.5)", "conduction_bottom_at": "Γ", "least_direct_gap_eV": 11.23, "least_direct_gap_at": "Γ", "numerical_error_eV": 0.11, "quasiparticle_weight_at_valence_top": 0.82, "quasiparticle_weight_at_conduction_bottom": 0.87, "gap_between_the_same_states_in_r²SCAN_eV": 8.02, "gap_between_the_same_states_with_bare_exchange_eV": 18.7, "band_gap_with_spin_orbit_eV": 10.84, "least_direct_gap_with_spin_orbit_eV": 11.23}, "measured": ["Measured: optical gap 10.33 eV (orthorhombic Pmn21, optical absorption edge)."], "structure": {"cell": {"a": 10.719, "b": 4.429, "c": 4.238}, "sites": [["Sr", "2a", 0, 0.2117, 0], ["B", "4b", 0.1217, 0.674, 0.4707], ["B", "4b", 0.249, 0.8218, 0.9954], ["O", "2a", 0, 0.7722, 0.5766], ["O", "4b", 0.1355, 0.7266, 0.1346], ["O", "4b", 0.1414, 0.357, 0.5421], ["O", "4b", 0.2223, 0.868, 0.6383]], "relaxed_in": "r²SCAN", "starting_structure": "a measured one from the Crystallography Open Database"}, "ground_state": {"method": "r²SCAN", "program": "dft", "energy_above_hull_meV_per_atom": 0, "band_gap_eV": 8.01, "magnetic_order": "none"}, "notes_on_the_results": {"notes": ["In r²SCAN the valence-band top is at a point near k = (0.06, 0.5, 0.42), where G₀W₀'s band is too near its own top to tell which is higher.", "On 32 k-points, with the screening and the empty bands cut off at 100 eV, G₀W₀'s gap is an unconverged 10.18 eV. Extrapolating the mesh, from 12 and 32 points, changes that by 0.00 eV. Extrapolating the basis, by runs with harder PAW files and cutoffs of up to 260 eV on a coarser mesh, and by a remainder that is fitted to higher cutoffs in small cells, changes it by +0.66 eV. The numerical error is about ±0.11 eV, mostly from the basis.", "Leaving out phonons usually makes so wide a gap wider than the real one, but G₀W₀ itself can fall short here, and the two errors then partly cancel: against measured gaps with the phonons' narrowing removed, G₀W₀ from r²SCAN was 0.3 eV too narrow in MgO and 0.9 in LiF.", "Spin–orbit coupling changes r²SCAN's gap by under 0.02 eV."]}, "run_times": {"this_property": ["G₀W₀@r²SCAN quasiparticle energies with their ground state, 4 runs (24 atoms): from 19 s (4 k-points, 521 bands, 100 eV screening cutoff) to 46 s (4 k-points, 1,032 bands, 165 eV screening cutoff) on 4 vCPUs (Intel Xeon), summing to 2.3 min.", "G₀W₀@r²SCAN quasiparticle energies with their ground state, 2 runs (24 atoms): 29 s (4 k-points, 1,979 bands, 260 eV screening cutoff) and 54 s (32 k-points, 521 bands, 100 eV screening cutoff) on 16 vCPUs.", "r²SCAN single point with band energies, 2 runs (24 atoms, 60 k-points): 7 s (bands at 8 k-points) and 9 s (bands at 2 k-points) on 4 vCPUs (AMD EPYC 9R45).", "r²SCAN+SOC single point with band energies (24 atoms, 60 k-points, with a search for the band edges over many further k-points): 14 s on 16 vCPUs (AMD EPYC).", "Together these used 36 vCPU-minutes."]}}